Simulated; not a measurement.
{"formula": "Mn3AlC", "space_group": "Pm-3m", "property": "Bader charges", "method": {"name": "r²SCAN, with Bader's analysis of the density", "program": "our DFT code", "known_error": "In our tests on over 100 crystals, our DFT code's and VASP's mean charges of an element differed by 0.01 e in the median, and by about 0.3 e at most, in perchlorates, where our DFT code's match a calculation with all the electrons."}, "notes": ["Sites are numbered by element in the order of the structure's list, and are given only where an element's atoms differ by 0.05 e or more.", "A range is over the atoms of one site, which the magnetic order or its distortion makes unlike.", "A Bader charge is not an oxidation state: in a salt it's usually smaller, and in an alloy it also counts how the atoms share the space.", "Our own script averages the atoms' charges, and gives any maximum of the density on a bond between two like atoms of a non-metal or metalloid to those atoms.", "Electrons between the atoms, as in an electride, count as an atom's unless the density has a maximum there.", "The remaining notes are on the crystal's structure and ground state.", "A non-collinear magnetic order, of which none was calculated, may be lower.", "r²SCAN can give a metal moments that are too large, or that the real one lacks, and can choose the wrong order."], "caution": "The crystal's structure or ground state is in some doubt; see the notes after the results.", "values": {"mean_charges_e": {"Mn": 0.44, "Al": 0.36, "C": -1.68}, "charges_of_unlike_sites_e": {"Mn": {"from": 0.4, "to": 0.46}}, "mean_basin_volumes_Å3": {"Mn": 12.5, "Al": 14.3, "C": 10.2}}, "structure": {"cell": {"a": 3.957}, "sites": [["Mn", "3c", 0, 0.5, 0.5], ["Al", "1a", 0, 0, 0], ["C", "1b", 0.5, 0.5, 0.5]], "relaxed_in": "r²SCAN", "starting_structure": "a calculated one from the Materials Project"}, "ground_state": {"method": "r²SCAN", "program": "our DFT code", "energy_above_hull_meV_per_atom": 0, "magnetic_order": "antiferromagnetic"}, "notes_on_the_results": {"notes": ["The remaining notes are on the crystal's structure and ground state.", "In its magnetic order, a distortion strains the crystal by up to 1.8% and shifts atoms by up to 0.03 Å, which is averaged out in the structure that is given."]}, "run_times": {"this_property": ["Our DFT code, r²SCAN single point with Bader charges (10 atoms, 1,024 k-points, spin-polarised): 16 s on 16 vCPUs (AMD EPYC)."]}}